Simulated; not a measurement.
{"formula": "NbRhPtZn", "space_group": "I-4m2", "property": "plasma frequency and Fermi velocity", "method": {"name": "r²SCAN", "program": "The DFT code and BoltzTraP2 26.3.1", "known_error": "In our tests on 28 metals, its plasma frequencies missed the measured ones by 13% in the median and were mostly too high, most of all in the magnets Fe and FeSn, at 1.7 and 2.6 times the measured."}, "notes": ["BoltzTraP2 interpolated the bands from 725 irreducible k-points. The sums over the Fermi surface are at 300 K, without spin–orbit coupling. The plasma frequency is Drude's, unscreened. All electrons are taken to have one mean free path λ, which isn't calculated. Correlations that make electrons heavier are left out."], "values": {"plasma_frequency_eV": 3.01, "rms_fermi_velocity_1e5_m_per_s": 3.84, "resistivity_times_mean_free_path_1e-16_ohm_m2": 25.0, "lowest_plasma_frequency_eV": 2.46, "highest_plasma_frequency_eV": 3.87, "resistivity_times_mean_free_path_along_best_axis_1e-16_ohm_m2": 15.9, "resistivity_times_mean_free_path_along_worst_axis_1e-16_ohm_m2": 34.8}, "structure": {"cell": {"a": 3.98, "c": 7.524}, "sites": [["Nb", "2a", 0, 0, 0], ["Rh", "2c", 0, 0.5, 0.25], ["Pt", "2d", 0, 0.5, 0.75], ["Zn", "2b", 0, 0, 0.5]], "relaxed_in": "r²SCAN", "starting_structure": "a calculated one from the Alexandria database"}, "ground_state": {"method": "r²SCAN", "program": "dft", "energy_above_hull_meV_per_atom": 15, "magnetic_order": "none"}, "notes_on_the_results": {"notes": ["The plasma frequency is 2.46 eV in the ab plane and 3.87 along c, with a root mean square of 3.01. On their own k-mesh, these sums have 0.35 states per eV and atom at the Fermi level.", "The resistivity times λ is 34.8 × 10⁻¹⁶ Ω m² in the ab plane and 15.9 along c, with a harmonic mean of 25.0."]}, "run_times": {"this_property": ["r²SCAN single point with band energies, 5 runs (4 atoms, 800 k-points): from 7 s (bands at 114 k-points) to 21 s (bands at 725 k-points) on 4 vCPUs (AMD EPYC), summing to 63 s.", "BoltzTraP2, band interpolation and Boltzmann transport, 3 runs (4 atoms, 5 bands): from 10 s (114 irreducible k-points) to 12 s (725 irreducible k-points) on 4 vCPUs (Intel Xeon), summing to 32 s.", "Together these used 6.3 vCPU-minutes."]}}